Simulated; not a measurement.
{"formula": "Mg3NiO4", "space_group": "Pm-3m", "property": "orbital make-up of the electronic states", "method": {"name": "r²SCAN+U (U = 2.4 eV on Ni), with Löwdin's projections of the states", "program": "our DFT code", "known_error": "In our tests on eleven compounds of Cr to Ni, VASP's U, which acts on other orbitals than our DFT code's, gave the d states 1 to 9 points more of the valence edge, in one made the lowest empty state another band's, and moved the d states' centre up by up to 0.4 eV and the anion's p down by up to 0.6 in the five where those were compared, while another choice of orbitals often changes a share by 10 to 60% of itself."}, "notes": ["Our DFT code projects the states on free atoms' orbitals, made orthogonal by Löwdin's method, and our own script averages over energy, so counts and shares are approximate.", "A shell's centre is the mean energy of the middle 80% of its filled states, over all its element's atoms, and its marks are the means around their 10% and 90% points. Its count includes its share of the bonds, so a formally empty shell has one too.", "What a shell has below the lowest energy that is counted, as in the 2s bands of N, O and F, is left out, so its count can be short.", "Energies are from the valence-band top, and states are counted down to −12 eV. A shell may have gaps between its marks, so its centre is a mean and needn't be a level. Weight in a distant band can pull a mark far out, and the centre too.", "The U lowers the filled states of the shell that it acts on and raises the empty ones, so these figures depend on its size.", "The shares of the highest filled and the lowest empty state are means over any states that are degenerate with them. Those within 0.3 eV can differ, since a flatter band nearby can outweigh that state.", "The rest of the states lies in shells that aren't named, such as most elements' outer s, or in no orbital, as between the atoms. Most metals' empty p shells aren't projected on, so their neighbours' counts and shares take in part of that weight.", "The remaining notes are on the crystal's structure and ground state.", "In our tests on oxides of divalent Mn or Ni, the gap in r²SCAN with a U was mostly too narrow, by up to 1.8 eV.", "r²SCAN+U can choose the wrong magnetic order, or give one to a crystal that really has none."], "values": {"filled_shells": {"Ni 3d": {"electrons_per_atom": 8.2, "centre_eV": -2.32, "lower_mark_eV": -4.8, "upper_mark_eV": -0.5}, "O 2p": {"electrons_per_atom": 5.5, "centre_eV": -2.34, "lower_mark_eV": -4.6, "upper_mark_eV": -0.6}}, "shares_within_0.3_eV_of_the_valence_band_top_percent": {"O 2p": 71, "Ni 3d": 26, "the rest": 3}, "shares_within_0.3_eV_of_the_conduction_band_bottom_percent": {"Ni 3d": 83, "O 2p": 7, "the rest": 10}, "shares_of_the_highest_filled_state_percent": {"O 2p": 76, "Ni 3d": 22, "the rest": 2}, "shares_of_the_lowest_empty_state_percent": {"Ni 3d": 84, "O 2p": 3, "the rest": 13}}, "structure": {"cell": {"a": 4.201}, "sites": [["Mg", "3c", 0, 0.5, 0.5], ["Ni", "1a", 0, 0, 0], ["O", "1b", 0.5, 0.5, 0.5], ["O", "3d", 0.5, 0, 0]], "relaxed_in": "r²SCAN+U (U = 2.4 eV on Ni)", "starting_structure": "a calculated one from the Materials Project"}, "ground_state": {"method": "r²SCAN+U", "program": "our DFT code", "energy_above_hull_meV_per_atom": 0, "magnetic_order": "antiferromagnetic"}, "run_times": {"this_property": ["Our DFT code, r²SCAN+U single point with density of states (16 atoms, 5×5×5 k-mesh, 12×12×12 k-mesh for the density of states, spin-polarised): 14 s on 16 vCPUs (AMD EPYC)."]}}